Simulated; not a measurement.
{"formula": "ScFe3Rh4", "space_group": "P4/mmm", "property": "magnetic moments under pressure", "method": {"name": "r²SCAN, from cells of slightly less and more volume with the shape and atoms relaxed, at 0 K", "program": "dft", "known_error": "In our tests of r²SCAN on three strongly magnetic metals, the net moment's fall with pressure was within 12% of the measured one in two of them, but three times too small in YFe₂, and in 29 crystals whose d ln m/d ln V was 1 or more, another meta-GGA found no magnetic order in half, and typically differed by a factor of two in the rest."}, "notes": ["The remaining notes are on the crystal's structure and ground state.", "r²SCAN puts the magnetic metals Cr, Fe and Co too low in energy beside many of their compounds, so one that has been made can seem unstable, most of all where that element is among its competing phases.", "r²SCAN can give a metal moments that are too large, or that the real one lacks, and can choose the wrong order."], "caution": "The crystal's structure or ground state is in some doubt; see the notes after the results.", "structure": {"cell": {"a": 4.304, "c": 6.095}, "sites": [["Sc", "1a", 0, 0, 0], ["Fe", "1b", 0, 0, 0.5], ["Fe", "1c", 0.5, 0.5, 0], ["Fe", "1d", 0.5, 0.5, 0.5], ["Rh", "4i", 0, 0.5, 0.2602]], "relaxed_in": "r²SCAN", "starting_structure": "a calculated one from the Alexandria database"}, "values": {"log_moment_slope_with_log_volume": 0.29, "hydrostatic_bulk_modulus_GPa": 191}, "ground_state": {"method": "r²SCAN", "program": "dft", "energy_above_hull_meV_per_atom": 30, "magnetic_order": "ferromagnetic"}, "notes_on_the_results": {"notes": ["With 2% less and more volume (steps of 0.02 in ln V), and the shape and atoms relaxed, in the same magnetic order, the pressure changes by +4.00 and −3.64 GPa, which is a bulk modulus of 191 GPa. Each 1% of volume changes a by 0.33% and c by 0.34%.", "The integral of the spin density's size, which is 1.83 μB per atom, changes by −0.59% when squeezed and by +0.57% when stretched, so d ln m/d ln V is 0.29. The net moment changes by −0.045 and +0.040 μB per formula unit.", "The remaining notes are on the crystal's structure and ground state.", "The ground state leaves out spin–orbit coupling, which is strong on Rh, and can change or remove the moments, and with them the order and any gap."]}, "run_times": {"this_property": ["r²SCAN relaxation in a fixed cell, 7 runs (8 atoms, 768 k-points, spin-polarised): from 21 s (2 steps) to 29 s (3 steps) on 16 vCPUs (Intel Xeon), summing to 3.0 min."]}}